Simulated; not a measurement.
{"formula": "Ca2O(SO4)", "space_group": "C2/m", "property": "relaxed structure and formation energy", "method": {"name": "r²SCAN", "program": "dft", "known_error": "On oxides and halides in our tests, it missed measured formation enthalpies by 0.07 eV per atom and volumes by 1% on average. Its competing phases and elements may have used any of our builds. Put on one zero, their energies agreed within 0.13 meV per atom in nine of ten, but about one magnetic run in fifty ended in another state."}, "notes": ["A learned potential took the relaxation's first steps, and DFT finished it. No distortion of lower symmetry was looked for, except any that an order of spins or orbitals brings, so the crystal may be unstable against one.", "The hull is built from a list of measured and predicted phases of these elements, in the same method. Most of those were relaxed by a learned potential and then loosely by DFT, which in a few left the potential's cell as it was.", "A label such as Ca1 counts that element's sites, in the structure's order.", "The formation energy is relative to fcc Ca, orthorhombic S₈ and O₂ molecules.", "Our list of phases has no other structure of this formula, so none was compared.", "The gap in r²SCAN is typically 20 to 30% too narrow, by our tests."], "values": {"formation_energy_eV_per_atom": -2.499, "energy_above_hull_meV_per_atom": 99, "cohesive_energy_eV_per_atom": 5.16, "band_gap_eV": 4.02, "gap_is_direct": false, "least_direct_gap_eV": 4.07, "density_g_per_cm3": 2.93, "volume_Å3_per_atom": 13.63, "magnetic_order": "none", "dimensions_of_bonding": 3, "is_polar": false, "nearest_neighbours_Å": {"S–O": 1.47, "Ca–O": 2.14}, "neighbours": {"Ca1": "5 O (2 at 2.14, 1 at 2.31 and 2 at 2.54 Å) [2 more O at 3.16 Å]", "Ca2": "7 O (2 at 2.17 and 5 at 2.47 to 2.84 Å, the nearest two 79° apart) [2 more O at 3.21 Å]", "S": "4 O (2 at 1.47 and 2 at 1.50 Å)", "O1": "4 Ca (2 at 2.14 and 2 at 2.17 Å)", "O2 and O3": "1 S at 1.47 Å and 1 Ca at 2.31 to 2.47 Å", "O4": "1 S at 1.50 Å and 3 Ca (1 at 2.54, 1 at 2.60 and 1 at 2.84 Å)"}, "shortest_distances_of_other_pairs_Å": {"Ca–Ca": 3.26}, "lowest_mixture_of_other_formulas": [{"formula": "CaSO4", "space_group": "Cmcm", "share_of_atoms": 0.75, "formation_energy_eV_per_atom": -2.392, "structure_is_from": "the Materials Project"}, {"formula": "CaO", "space_group": "Fm-3m", "share_of_atoms": 0.25, "formation_energy_eV_per_atom": -3.219, "structure_is_from": "the Materials Project"}], "energy_above_that_mixture_meV_per_atom": 99}, "structure": {"cell": {"a": 12.158, "b": 5.533, "c": 6.926, "beta": 110.62}, "sites": [["Ca", "4i", 0.0076, 0, 0.7697], ["Ca", "4i", 0.3537, 0, 0.8845], ["S", "4i", 0.3147, 0, 0.3562], ["O", "4g", 0, 0.2495, 0], ["O", "4i", 0.1957, 0, 0.3654], ["O", "4i", 0.4019, 0, 0.5664], ["O", "8j", 0.1712, 0.2818, 0.7617]], "relaxed_in": "r²SCAN", "before_relaxation": {"source": "a calculated one from the Open Quantum Materials Database", "space_group": "C2/m", "cell": {"a": 12.173, "b": 5.467, "c": 6.823, "beta": 111.48}, "sites": [["Ca", "4i", 0.0044, 0, 0.7635], ["Ca", "4i", 0.3525, 0, 0.8895], ["S", "4i", 0.3173, 0, 0.3594], ["O", "4g", 0, 0.2488, 0], ["O", "4i", 0.1982, 0, 0.3683], ["O", "4i", 0.4063, 0, 0.5751], ["O", "8j", 0.1693, 0.2784, 0.7611]]}}, "notes_on_the_results": {"notes": ["Through its 5 O, Ca1 shares edges with 4 Ca, and corners with 2 Ca (Ca–O–Ca 112°) and 3 S. Through its 7 O, Ca2 shares edges with 6 Ca and 1 S, and corners with 2 Ca and 3 S. Through its 4 O, S shares an edge with 1 Ca, and corners with 6 Ca.", "No moments survive from a start with parallel spins.", "The band gap is indirect, from the zone-boundary point k = (1, 0, −0.5) to Γ. The least direct gap lies at Γ. Here k is in the reciprocal axes of the conventional cell."]}, "run_times": {"relaxation_and_ground_state": ["The learned potential PET-MAD, first guess at the structure, which DFT may not use (16 atoms): 22 s on 4 vCPUs (Intel Xeon).", "r²SCAN single point (16 atoms, 48 k-points, spin-polarised): 12 s on 4 vCPUs (AMD EPYC).", "r²SCAN single point (16 atoms, 200 k-points): 8 s on 16 vCPUs (AMD EPYC).", "r²SCAN relaxation (16 atoms, 48 k-points, 7 steps): 9 s on 16 vCPUs (AMD EPYC).", "r²SCAN single point with band energies (16 atoms, 48 k-points, bands at 89 k-points): 8 s on 16 vCPUs (AMD EPYC).", "r²SCAN single point with band energies (16 atoms, 48 k-points, bands at 10 k-points): 9 s on 4 vCPUs (AMD EPYC).", "Together these used 9.5 vCPU-minutes."]}}